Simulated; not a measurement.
{"formula": "KTiVBr6", "space_group": "C2/c", "property": "relaxed structure and formation energy", "method": {"name": "r²SCAN+U+rVV10 (U = 1.4 eV on Ti and 1 eV on V)", "program": "dft", "known_error": "On oxides and halides with a U in our tests, it missed measured formation enthalpies by 0.03 eV per atom and volumes by 2% on average. Its competing phases and elements may have used any of our builds. Put on one zero, their energies agreed within 0.13 meV per atom in nine of ten, but about one magnetic run in fifty ended in another state."}, "notes": ["A learned potential took the relaxation's first steps, and DFT finished it. No distortion of lower symmetry was looked for, except any that an order of spins or orbitals brings, so the crystal may be unstable against one.", "The hull is built from a list of measured and predicted phases of these elements, in the same method. Most of those were relaxed by a learned potential and then loosely by DFT, which in a few left the potential's cell as it was.", "The energies of the metals with a U, and of O₂, F₂ and Cl₂, each have a shift that is fitted to measured formation enthalpies.", "A label such as Br1 counts that element's sites, in the structure's order.", "The crystal's structure is within 0.1 Å of space group P-31c.", "The formation energy is relative to bcc K, Ti's fitted energy, V's fitted energy and solid Br₂.", "Our list of phases has no other structure of this formula, so none was compared.", "In our tests on five chlorides and bromides, the gap in r²SCAN with a U was up to 1.5 eV too narrow.", "r²SCAN+U+rVV10 can choose the wrong magnetic order, or give one to a crystal that really has none.", "With a U, an order of the d orbitals can distort a crystal far more than it really does."], "caution": "Some of these results are doubtful; see the notes after them.", "values": {"formation_energy_eV_per_atom": -1.464, "energy_above_hull_meV_per_atom": 22, "band_gap_eV": 1.22, "gap_is_direct": false, "least_direct_gap_eV": 1.24, "density_g_per_cm3": 3.67, "volume_Å3_per_atom": 31.07, "magnetic_order": "ferromagnetic", "kind_of_order_is_decided_in_this_method": false, "net_moment_μB_per_formula_unit": 4.0, "dimensions_of_bonding": 3, "is_polar": false, "nearest_neighbours_Å": {"Ti–Br": 2.59, "V–Br": 2.63, "K–Br": 3.2}, "neighbours": {"K": "6 Br (2 at 3.20, 2 at 3.21 and 2 at 3.22 Å) [KBr₆ octahedron, angles 84 to 96°]", "Ti": "6 Br (2 at 2.59, 2 at 2.60 and 2 at 2.61 Å) [TiBr₆ octahedron, angles 84 to 96°]", "V": "6 Br (2 at 2.63, 2 at 2.64 and 2 at 2.65 Å) [VBr₆ octahedron, angles 82 to 97°]", "Br1": "1 Ti at 2.60 Å, 1 V at 2.65 Å (Ti–Br–V 97°) and 1 K at 3.21 Å", "Br2": "1 Ti at 2.59 Å, 1 V at 2.64 Å (Ti–Br–V 96°) and 1 K at 3.22 Å", "Br3": "1 Ti at 2.61 Å, 1 V at 2.63 Å (Ti–Br–V 96°) and 1 K at 3.20 Å"}, "shortest_distances_of_other_pairs_Å": {"Ti–V": 3.9}, "lowest_mixture_of_other_formulas": [{"formula": "K3Ti2Br9", "space_group": "P2_1", "share_of_atoms": 0.518, "formation_energy_eV_per_atom": -1.679, "structure_is_by_analogy": true}, {"formula": "VBr2", "space_group": "P-3m1", "share_of_atoms": 0.333, "formation_energy_eV_per_atom": -1.209, "structure_is_from": "the Materials Project"}, {"formula": "TiBr3", "space_group": "P-1", "share_of_atoms": 0.148, "formation_energy_eV_per_atom": -1.432, "structure_is_from": "the Materials Project"}], "energy_above_that_mixture_meV_per_atom": 22}, "structure": {"cell": {"a": 6.782, "b": 11.735, "c": 14.052, "beta": 90.09}, "sites": [["K", "4a", 0, 0, 0], ["Ti", "4e", 0, 0.3335, 0.25], ["V", "4e", 0, 0.6689, 0.25], ["Br", "8f", 0.1325, 0.4988, 0.3558], ["Br", "8f", 0.1796, 0.186, 0.356], ["Br", "8f", 0.1876, 0.183, 0.8577]], "relaxed_in": "r²SCAN+U+rVV10 (U = 1.4 eV on Ti and 1 eV on V)", "before_relaxation": {"source": "a calculated one from the Alexandria database", "space_group": "P-31c", "cell": {"a": 6.8, "c": 14.776}, "sites": [["K", "2b", 0, 0, 0], ["Ti", "2c", "1/3", "2/3", 0.25], ["V", "2d", "2/3", "1/3", 0.25], ["Br", "12i", 0.0005, 0.3704, 0.1492]]}}, "notes_on_the_results": {"notes": ["The crystal's relaxation began in space group P-31c with 18 atoms in the primitive cell, and didn't keep that symmetry.", "Through its 6 Br, Ti shares edges with 3 V. Through its 6 Br, V shares edges with 3 Ti. That count leaves out K.", "The magnetic order is undecided, since the lowest states are too close to rank with confidence.", "Occupations of the d shells' natural orbitals, out of 1 for each spin, with U = 1.4 eV on Ti and 1 eV on V: Ti, majority 0.99, 0.29, 0.26, 0.11, 0.10 and minority 0.23, 0.22, 0.08 × 2, 0.06; V, majority 0.99 × 3, 0.17 × 2 and minority 0.13 × 2, 0.03 × 3.", "The electrons with a U may settle in several states, and this is the lowest that a search found in this cell. The orbitals with a U have less symmetry than the starting structure, and the atoms were free to follow.", "The band gap is indirect, from a point near k = (0.26, 0.68, −0.24) to a point near k = (0.49, 0.05, 0.47). At their nearest, the two edges' k-points lie 0.29 Å⁻¹ apart. Both edges of the gap belong to the majority spin. The least direct gap within one spin lies at a point near k = (0.5, 0.06, 0.44). Here k is in the reciprocal axes of the conventional cell."]}, "run_times": {"relaxation_and_ground_state": ["The learned potential PET-OMat, first guess at the structure, which DFT may not use (18 atoms): 7 s on 4 vCPUs (AMD EPYC).", "r²SCAN+U+rVV10 single point, 27 runs (spin-polarised): from 6 s (18 atoms, 16 k-points, light settings) to 68 s (72 atoms, 8 k-points, light settings) on 16 vCPUs, summing to 10 min.", "r²SCAN+U+rVV10 single point, 3 runs (18 atoms, light settings): from 27 s (16 k-points) to 35 s (12 k-points, spin-polarised) on 4 vCPUs (Intel Xeon), summing to 89 s.", "r²SCAN+U+rVV10 search for the lowest filling of the orbitals, 3 runs (18 atoms, 9 k-points, spin-polarised, light settings): 55 s to 22 min each on 4 vCPUs (Intel Xeon), summing to 41 min.", "r²SCAN+U+rVV10 relaxation, 5 runs (18 atoms, spin-polarised): from 35 s (32 k-points, 6 steps) to 57 s (75 k-points, 2 steps) on 16 vCPUs, summing to 3.9 min.", "r²SCAN+U+rVV10 single point with band energies, 3 runs (18 atoms, 75 k-points, spin-polarised): from 30 s (bands at 17 k-points) to 47 s (bands at 59 k-points) on 16 vCPUs (Intel Xeon), summing to 2.0 min.", "Together these used 7.2 vCPU-hours."]}}